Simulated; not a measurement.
{"material": "amorphous Si₀.₈Dy₀.₂O₁.₉ on 4H-SiC", "family": "amorphous insulators on GaN and silicon carbide", "design": {"channel": "4H-SiC", "host": "Si", "guest": "Dy", "share": 0.2, "nitrogen": 0}, "what": "one periodic stack of amorphous Si₀.₈Dy₀.₂O₁.₉ and 4H-SiC(0001), with two interfaces", "formula": "Dy8C120H24O88Si152", "method": "Quenched from the melt with the learned potential PET-MAD, and partly relaxed in r²SCAN (our DFT code) with the channel's inner planes held. The barriers use this stack's line-up, HSE06 edges for the channel, and dielectric-dependent PBE0 edges for the vibrating glass. The channel is two mirrored halves, whose backs are capped with hydrogen and face each other across a gap.", "check_against_measurements": {"summary": "Barriers for holes were compared with 18 photoemission values from three groups, mostly of simple oxides on GaN. A change of insulator within one group's values was 0.63 eV off, against 1.03 eV for predicting no change, but among the metal oxides alone it was hardly better than predicting no change. Barriers for electrons failed the same check (1.6 eV off, no better than no change), and oxynitrides, the interface's own dipole and the other properties are unchecked.", "properties": {"barrier for holes": {"bar": "missed, with an error in a change of 0.63 eV, where 0.5 was allowed and predicting no change gives 1.03", "least_change_taken_as_resolved": "0.65 eV"}}, "failed": {"barrier for electrons": "an error in a change of 1.63 eV, against a bar of 0.50 and 1.60 for predicting no change"}}, "known_limit": "Against 12 measured cases on GaN and SiC, ten of this method's conduction edges were within about 0.8 eV, as often high as low. MgO's was about 3 eV too low, and that of an oxide of Al and Ti 1.5 eV too high. So a change in the barrier for electrons between insulators was no better than predicting none. Where our DFT code holds a lanthanide's 4f shell in the core, it uses pslibrary's PAW files with an added f projector. That projector was set by agreement with VASP, so a repeat in VASP isn't wholly independent.", "caveats": ["The learned potential treated Dy as Y. DFT has Dy with its 4f shell in the core, so the edges leave out any 4f levels.", "By our own rule, a cell is partly crystallised if its cations' strongest Bragg peak is over half a perfect crystal's. Glassy ones have 0.15 to 0.4 of it, and some lie between.", "The hybrid's gaps of these glasses can miss those of real films by about 2 eV either way. Silica's is 9.9 eV against a measured 8.9 (Afanas'ev and Stesmans, 2000), and MgO's barriers on GaN are 2.3 eV for holes and 0.1 for electrons, against a measured 1.2 and 2.8 (Supardan and colleagues, 2019)."], "against_photoemission": "This very pair wasn't compared. In the check's SiO₂ on 4H-SiC, the insulator's conduction edge over the channel's valence edge is 0.13 eV above one group's measured value, and the barrier for holes is 0.88 eV above one group's measured value. This design may miss by another amount.", "quench_ps": 13.8, "partly_crystallised": false, "strongest_bragg_peak_of_the_cations": 0.164, "barriers_ev": {"electrons": 2.711, "holes": 2.42}, "r2scan_gap_at_one_k_point_ev": 2.636, "largest_force_left_ev_angstrom": 0.1, "structure_from_learned_potential": {"lattice_angstrom": [[9.228, 5.328, 0.0], [-9.228, 5.328, 0.0], [0.0, 0.0, 48.227]], "sites_fractional": [["Si", 0.9974, 0.4976, 0.5697], ["Si", 0.1707, 0.8382, 0.5686], ["Si", 0.9975, 0.0025, 0.5682], ["Si", 0.1652, 0.3321, 0.5666], ["Si", 0.3329, 0.6662, 0.5676], ["Si", 0.3404, 0.1715, 0.5687], ["Si", 0.4992, 0.506, 0.5692], ["Si", 0.6686, 0.8364, 0.5657], ["Si", 0.5023, 0.0002, 0.5718], ["Si", 0.672, 0.3361, 0.57], ["Si", 0.8369, 0.6725, 0.5683], ["Si", 0.8314, 0.1664, 0.5662], ["C", 0.1647, 0.6663, 0.5565], ["C", 0.3379, 0.0033, 0.5562], ["C", 0.1689, 0.1658, 0.5557], ["C", 0.3327, 0.4998, 0.5545], ["C", 0.4992, 0.8343, 0.5554], ["C", 0.5057, 0.3401, 0.5568], ["C", 0.6676, 0.6675, 0.5553], ["C", 0.835, 0.0026, 0.5531], ["C", 0.665, 0.168, 0.5558], ["C", 0.8351, 0.5031, 0.5561], ["C", 0.0029, 0.838, 0.5556], ["C", 0.9992, 0.3346, 0.5549], ["Si", 0.1658, 0.6663, 0.5165], ["Si", 0.3346, 0.0007, 0.5167], ["Si", 0.167, 0.1659, 0.5162], ["Si", 0.3335, 0.5, 0.5157], ["Si", 0.4996, 0.8341, 0.5162], ["Si", 0.5015, 0.3348, 0.5167], ["Si", 0.6665, 0.6661, 0.516], ["Si", 0.8338, 0.0005, 0.515], ["Si", 0.6654, 0.1665, 0.5165], ["Si", 0.8335, 0.5002, 0.5165], ["Si", 0.0006, 0.8344, 0.5162], ["Si", 0.9997, 0.3339, 0.5158], ["C", 0.1667, 0.5, 0.5031], ["C", 0.3333, 0.8333, 0.5031], ["C", 0.1667, 1.0, 0.5031], ["C", 0.3333, 0.3333, 0.5031], ["C", 0.5, 0.6667, 0.5031], ["C", 0.5, 0.1667, 0.5031], ["C", 0.6667, 0.5, 0.5031], ["C", 0.8333, 0.8333, 0.5031], ["C", 0.6667, 1.0, 0.5031], ["C", 0.8333, 0.3333, 0.5031], ["C", 0.0, 0.6667, 0.5031], ["C", 0.0, 0.1667, 0.5031], ["Si", 0.1667, 0.5, 0.4638], ["Si", 0.3333, 0.8333, 0.4638], ["Si", 0.1667, 1.0, 0.4638], ["Si", 0.3333, 0.3333, 0.4638], ["Si", 0.5, 0.6667, 0.4638], ["Si", 0.5, 0.1667, 0.4638], ["Si", 0.6667, 0.5, 0.4638], ["Si", 0.8333, 0.8333, 0.4638], ["Si", 0.6667, 1.0, 0.4638], ["Si", 0.8333, 0.3333, 0.4638], ["Si", 0.0, 0.6667, 0.4638], ["Si", 0.0, 0.1667, 0.4638], ["C", 0.1667, 0.6667, 0.4507], ["C", 0.3333, 0.0, 0.4507], ["C", 0.1667, 0.1667, 0.4507], ["C", 0.3333, 0.5, 0.4507], ["C", 0.5, 0.8333, 0.4507], ["C", 0.5, 0.3333, 0.4507], ["C", 0.6667, 0.6667, 0.4507], ["C", 0.8333, 0.0, 0.4507], ["C", 0.6667, 0.1667, 0.4507], ["C", 0.8333, 0.5, 0.4507], ["C", 0.0, 0.8333, 0.4507], ["C", 0.0, 0.3333, 0.4507], ["Si", 0.1667, 0.6667, 0.4116], ["Si", 0.3333, 0.0, 0.4116], ["Si", 0.1667, 0.1667, 0.4116], ["Si", 0.3333, 0.5, 0.4116], ["Si", 0.5, 0.8333, 0.4116], ["Si", 0.5, 0.3333, 0.4116], ["Si", 0.6667, 0.6667, 0.4116], ["Si", 0.8333, 0.0, 0.4116], ["Si", 0.6667, 0.1667, 0.4116], ["Si", 0.8333, 0.5, 0.4116], ["Si", 0.0, 0.8333, 0.4116], ["Si", 0.0, 0.3333, 0.4116], ["C", 1.0, 0.5, 0.3987], ["C", 0.1667, 0.8333, 0.3987], ["C", 0.0, 0.0, 0.3987], ["C", 0.1667, 0.3333, 0.3987], ["C", 0.3333, 0.6667, 0.3987], ["C", 0.3333, 0.1667, 0.3987], ["C", 0.5, 0.5, 0.3987], ["C", 0.6667, 0.8333, 0.3987], ["C", 0.5, 1.0, 0.3987], ["C", 0.6667, 0.3333, 0.3987], ["C", 0.8333, 0.6667, 0.3987], ["C", 0.8333, 0.1667, 0.3987], ["Si", 1.0, 0.5, 0.3594], ["Si", 0.1667, 0.8333, 0.3594], ["Si", 0.0, 0.0, 0.3594], ["Si", 0.1667, 0.3333, 0.3594], ["Si", 0.3333, 0.6667, 0.3594], ["Si", 0.3333, 0.1667, 0.3594], ["Si", 0.5, 0.5, 0.3594], ["Si", 0.6667, 0.8333, 0.3594], ["Si", 0.5, 1.0, 0.3594], ["Si", 0.6667, 0.3333, 0.3594], ["Si", 0.8333, 0.6667, 0.3594], ["Si", 0.8333, 0.1667, 0.3594], ["C", 0.1667, 0.6667, 0.3463], ["C", 0.3333, 0.0, 0.3463], ["C", 0.1667, 0.1667, 0.3463], ["C", 0.3333, 0.5, 0.3463], ["C", 0.5, 0.8333, 0.3463], ["C", 0.5, 0.3333, 0.3463], ["C", 0.6667, 0.6667, 0.3463], ["C", 0.8333, 0.0, 0.3463], ["C", 0.6667, 0.1667, 0.3463], ["C", 0.8333, 0.5, 0.3463], ["C", 0.0, 0.8333, 0.3463], ["C", 0.0, 0.3333, 0.3463], ["H", 0.1667, 0.6667, 0.3241], ["H", 0.3333, 0.0, 0.3241], ["H", 0.1667, 0.1667, 0.3241], ["H", 0.3333, 0.5, 0.3241], ["H", 0.5, 0.8333, 0.3241], ["H", 0.5, 0.3333, 0.3241], ["H", 0.6667, 0.6667, 0.3241], ["H", 0.8333, 0.0, 0.3241], ["H", 0.6667, 0.1667, 0.3241], ["H", 0.8333, 0.5, 0.3241], ["H", 0.0, 0.8333, 0.3241], ["H", 0.0, 0.3333, 0.3241], ["Si", 0.0032, 0.5019, 0.0001], ["Si", 0.1683, 0.8334, 0.0016], ["Si", 0.9988, 0.0033, 0.9999], ["Si", 0.1682, 0.3379, 0.0006], ["Si", 0.3344, 0.6687, 0.0027], ["Si", 0.335, 0.1631, 0.9985], ["Si", 0.4934, 0.4954, 0.998], ["Si", 0.6735, 0.8374, 0.9983], ["Si", 0.5016, 0.0033, 0.0024], ["Si", 0.6653, 0.3327, 0.0011], ["Si", 0.8266, 0.6594, 0.9962], ["Si", 0.8288, 0.1672, 0.0013], ["C", 0.1659, 0.6672, 0.0145], ["C", 0.334, 0.0006, 0.0141], ["C", 0.1699, 0.1687, 0.0113], ["C", 0.3336, 0.501, 0.0142], ["C", 0.505, 0.8366, 0.012], ["C", 0.4979, 0.3314, 0.0124], ["C", 0.6648, 0.6654, 0.0107], ["C", 0.8334, 0.0023, 0.0135], ["C", 0.6653, 0.1677, 0.0149], ["C", 0.8343, 0.5005, 0.0117], ["C", 0.996, 0.8309, 0.0108], ["C", 0.9985, 0.3329, 0.013], ["Si", 0.166, 0.6664, 0.053], ["Si", 0.3338, 0.0008, 0.0529], ["Si", 0.1678, 0.1673, 0.0517], ["Si", 0.3336, 0.4999, 0.0526], ["Si", 0.5016, 0.834, 0.0522], ["Si", 0.4991, 0.3328, 0.0518], ["Si", 0.6665, 0.6664, 0.0511], ["Si", 0.8332, 0.0001, 0.0524], ["Si", 0.6663, 0.1669, 0.0532], ["Si", 0.8337, 0.5008, 0.0517], ["Si", 0.9981, 0.832, 0.0514], ["Si", 0.9998, 0.3333, 0.0523], ["C", 0.1667, 0.5, 0.0651], ["C", 0.3333, 0.8333, 0.0651], ["C", 0.1667, 1.0, 0.0651], ["C", 0.3333, 0.3333, 0.0651], ["C", 0.5, 0.6667, 0.0651], ["C", 0.5, 0.1667, 0.0651], ["C", 0.6667, 0.5, 0.0651], ["C", 0.8333, 0.8333, 0.0651], ["C", 0.6667, 1.0, 0.0651], ["C", 0.8333, 0.3333, 0.0651], ["C", 0.0, 0.6667, 0.0651], ["C", 0.0, 0.1667, 0.0651], ["Si", 0.1667, 0.5, 0.1044], ["Si", 0.3333, 0.8333, 0.1044], ["Si", 0.1667, 1.0, 0.1044], ["Si", 0.3333, 0.3333, 0.1044], ["Si", 0.5, 0.6667, 0.1044], ["Si", 0.5, 0.1667, 0.1044], ["Si", 0.6667, 0.5, 0.1044], ["Si", 0.8333, 0.8333, 0.1044], ["Si", 0.6667, 1.0, 0.1044], ["Si", 0.8333, 0.3333, 0.1044], ["Si", 0.0, 0.6667, 0.1044], ["Si", 0.0, 0.1667, 0.1044], ["C", 0.1667, 0.6667, 0.1175], ["C", 0.3333, 0.0, 0.1175], ["C", 0.1667, 0.1667, 0.1175], ["C", 0.3333, 0.5, 0.1175], ["C", 0.5, 0.8333, 0.1175], ["C", 0.5, 0.3333, 0.1175], ["C", 0.6667, 0.6667, 0.1175], ["C", 0.8333, 0.0, 0.1175], ["C", 0.6667, 0.1667, 0.1175], ["C", 0.8333, 0.5, 0.1175], ["C", 0.0, 0.8333, 0.1175], ["C", 0.0, 0.3333, 0.1175], ["Si", 0.1667, 0.6667, 0.1566], ["Si", 0.3333, 0.0, 0.1566], ["Si", 0.1667, 0.1667, 0.1566], ["Si", 0.3333, 0.5, 0.1566], ["Si", 0.5, 0.8333, 0.1566], ["Si", 0.5, 0.3333, 0.1566], ["Si", 0.6667, 0.6667, 0.1566], ["Si", 0.8333, 0.0, 0.1566], ["Si", 0.6667, 0.1667, 0.1566], ["Si", 0.8333, 0.5, 0.1566], ["Si", 0.0, 0.8333, 0.1566], ["Si", 0.0, 0.3333, 0.1566], ["C", 1.0, 0.5, 0.1696], ["C", 0.1667, 0.8333, 0.1696], ["C", 0.0, 0.0, 0.1696], ["C", 0.1667, 0.3333, 0.1696], ["C", 0.3333, 0.6667, 0.1696], ["C", 0.3333, 0.1667, 0.1696], ["C", 0.5, 0.5, 0.1696], ["C", 0.6667, 0.8333, 0.1696], ["C", 0.5, 1.0, 0.1696], ["C", 0.6667, 0.3333, 0.1696], ["C", 0.8333, 0.6667, 0.1696], ["C", 0.8333, 0.1667, 0.1696], ["Si", 1.0, 0.5, 0.2088], ["Si", 0.1667, 0.8333, 0.2088], ["Si", 0.0, 0.0, 0.2088], ["Si", 0.1667, 0.3333, 0.2088], ["Si", 0.3333, 0.6667, 0.2088], ["Si", 0.3333, 0.1667, 0.2088], ["Si", 0.5, 0.5, 0.2088], ["Si", 0.6667, 0.8333, 0.2088], ["Si", 0.5, 1.0, 0.2088], ["Si", 0.6667, 0.3333, 0.2088], ["Si", 0.8333, 0.6667, 0.2088], ["Si", 0.8333, 0.1667, 0.2088], ["C", 0.1667, 0.6667, 0.2219], ["C", 0.3333, 0.0, 0.2219], ["C", 0.1667, 0.1667, 0.2219], ["C", 0.3333, 0.5, 0.2219], ["C", 0.5, 0.8333, 0.2219], ["C", 0.5, 0.3333, 0.2219], ["C", 0.6667, 0.6667, 0.2219], ["C", 0.8333, 0.0, 0.2219], ["C", 0.6667, 0.1667, 0.2219], ["C", 0.8333, 0.5, 0.2219], ["C", 0.0, 0.8333, 0.2219], ["C", 0.0, 0.3333, 0.2219], ["H", 0.1667, 0.6667, 0.2441], ["H", 0.3333, 0.0, 0.2441], ["H", 0.1667, 0.1667, 0.2441], ["H", 0.3333, 0.5, 0.2441], ["H", 0.5, 0.8333, 0.2441], ["H", 0.5, 0.3333, 0.2441], ["H", 0.6667, 0.6667, 0.2441], ["H", 0.8333, 0.0, 0.2441], ["H", 0.6667, 0.1667, 0.2441], ["H", 0.8333, 0.5, 0.2441], ["H", 0.0, 0.8333, 0.2441], ["H", 0.0, 0.3333, 0.2441], ["Si", 0.6851, 0.056, 0.8286], ["O", 0.4561, 0.5213, 0.7805], ["O", 0.0761, 0.3579, 0.687], ["Si", 0.1062, 0.4162, 0.869], ["O", 0.6401, 0.8255, 0.6884], ["O", 0.5437, 0.0328, 0.694], ["O", 0.69, 0.015, 0.7407], ["O", 0.5065, 0.9959, 0.6051], ["O", 0.8732, 0.9709, 0.7734], ["Si", 0.6837, 0.393, 0.7278], ["O", 0.5043, 0.0259, 0.9663], ["O", 0.3633, 0.6732, 0.7053], ["Si", 0.5609, 0.4498, 0.7824], ["Si", 0.9856, 0.6261, 0.7477], ["Si", 0.4687, 0.387, 0.6836], ["Si", 0.7272, 0.9779, 0.7714], ["O", 0.9131, 0.568, 0.8347], ["O", 0.6945, 0.3402, 0.6043], ["O", 0.1188, 0.6348, 0.7297], ["Dy", 0.0104, 0.7015, 0.8689], ["Si", 0.2504, 0.6028, 0.7315], ["O", 0.6621, 0.3132, 0.9673], ["Si", 0.9251, 0.2588, 0.67], ["O", 0.9837, 0.0431, 0.8759], ["O", 0.2103, 0.1415, 0.7883], ["O", 0.2546, 0.8295, 0.8596], ["O", 0.9633, 0.545, 0.7776], ["O", 0.7086, 0.5729, 0.7951], ["O", 0.1762, 0.845, 0.602], ["O", 0.4689, 0.47, 0.9655], ["O", 0.8206, 0.1484, 0.6931], ["O", 0.7334, 0.2145, 0.8424], ["O", 0.9765, 0.4749, 0.604], ["Si", 0.1831, 0.5199, 0.9549], ["O", 0.9872, 0.0164, 0.9666], ["O", 0.157, 0.3238, 0.5998], ["O", 0.2644, 0.4224, 0.8759], ["O", 0.9865, 0.2847, 0.8887], ["O", 0.6905, 0.8548, 0.5991], ["Si", 0.6737, 0.8037, 0.6566], ["O", 0.3416, 0.6731, 0.7598], ["O", 0.7706, 0.7733, 0.8727], ["O", 0.84, 0.5417, 0.7286], ["O", 0.1975, 0.8482, 0.9682], ["O", 0.1178, 0.5682, 0.8787], ["O", 0.7744, 0.9778, 0.8397], ["O", 0.4703, 0.3174, 0.6533], ["Si", 0.9975, 0.1488, 0.9016], ["O", 0.5121, 0.9466, 0.8322], ["Si", 0.3844, 0.3804, 0.8647], ["Dy", 0.6327, 0.2736, 0.8821], ["O", 0.9936, 0.2171, 0.6437], ["Si", 0.3305, 0.9815, 0.9516], ["O", 0.2723, 0.7763, 0.6488], ["O", 0.6339, 0.5923, 0.9139], ["O", 0.7557, 0.9707, 0.6446], ["O", 0.2832, 0.4625, 0.6423], ["O", 0.9645, 0.8646, 0.8369], ["Si", 0.4908, 0.6716, 0.7656], ["O", 0.8804, 0.6, 0.9076], ["O", 0.3658, 0.1924, 0.6021], ["O", 0.7023, 0.8608, 0.9643], ["Si", 0.1618, 0.3091, 0.7093], ["Si", 0.8354, 0.4093, 0.6252], ["O", 0.1727, 0.368, 0.9668], ["O", 0.0655, 0.3872, 0.8368], ["Si", 0.6823, 0.1072, 0.7138], ["O", 0.3145, 0.2709, 0.8392], ["O", 0.0709, 0.152, 0.7222], ["Si", 0.8791, 0.6987, 0.6347], ["Si", 0.4026, 0.5892, 0.6224], ["Dy", 0.3251, 0.7445, 0.8971], ["Si", 0.6678, 0.1795, 0.9523], ["O", 0.7955, 0.1623, 0.9675], ["O", 0.4882, 0.5265, 0.6033], ["O", 0.033, 0.5103, 0.9661], ["O", 0.8069, 0.6303, 0.9624], ["O", 0.3072, 0.3131, 0.6964], ["O", 0.3304, 0.9265, 0.9216], ["O", 0.492, 0.3046, 0.8014], ["Si", 0.5187, 0.6795, 0.7044], ["O", 0.9696, 0.0058, 0.6024], ["O", 0.0372, 0.8173, 0.646], ["O", 0.2068, 0.4338, 0.733], ["O", 0.0165, 0.7884, 0.7567], ["O", 0.7101, 0.2567, 0.7292], ["O", 0.5911, 0.3722, 0.7001], ["Si", 0.6104, 0.6628, 0.8843], ["O", 0.734, 0.0966, 0.7954], ["O", 0.4641, 0.0844, 0.8709], ["O", 0.3261, 0.0397, 0.8222], ["O", 0.3206, 0.6625, 0.9691], ["Dy", 0.0709, 0.025, 0.7552], ["O", 0.8571, 0.0583, 0.9225], ["Si", 0.799, 0.6539, 0.9281], ["O", 0.6589, 0.1889, 0.9203], ["Dy", 0.9016, 0.3865, 0.8132], ["O", 0.848, 0.6902, 0.6018], ["O", 0.3335, 0.1307, 0.9638], ["O", 0.3309, 0.6535, 0.6014], ["Dy", 0.9195, 0.7181, 0.8012], ["O", 0.8245, 0.1472, 0.6002], ["O", 0.4366, 0.3184, 0.8906], ["Si", 0.8733, 0.9209, 0.8548], ["Si", 0.1578, 0.3003, 0.6325], ["O", 0.8742, 0.829, 0.9272], ["O", 0.3216, 0.0272, 0.645], ["O", 0.5969, 0.8194, 0.7819], ["Si", 0.8212, 0.0046, 0.6128], ["O", 0.5151, 0.7349, 0.8913], ["O", 0.1433, 0.1973, 0.9182], ["O", 0.8431, 0.5399, 0.6434], ["O", 0.7682, 0.7313, 0.6512], ["Dy", 0.3422, 0.3809, 0.9272], ["Si", 0.3473, 0.1847, 0.6352], ["Si", 0.3292, 0.187, 0.8119], ["O", 0.8292, 0.3097, 0.6515], ["Dy", 0.4911, 0.9496, 0.6517], ["O", 0.1995, 0.1817, 0.6417], ["Si", 0.8514, 0.9437, 0.9449], ["Si", 0.3862, 0.9751, 0.8459], ["O", 0.5131, 0.7257, 0.6421], ["Si", 0.1966, 0.8562, 0.6354], ["O", 0.5835, 0.3949, 0.7526], ["O", 0.2375, 0.5339, 0.9241], ["O", 0.5209, 0.5585, 0.6842], ["O", 0.5667, 0.6735, 0.7357], ["O", 0.5345, 0.5369, 0.86]]}, "structure_after_r2scan": {"lattice_angstrom": [[9.228, 5.328, 0.0], [-9.228, 5.328, 0.0], [0.0, 0.0, 48.227]], "sites_fractional": [["Si", 0.9967, 0.4962, 0.5695], ["Si", 0.1695, 0.8366, 0.5685], ["Si", 0.9966, 0.0008, 0.5681], ["Si", 0.1644, 0.3307, 0.5666], ["Si", 0.3322, 0.6648, 0.5676], ["Si", 0.3391, 0.1698, 0.5686], ["Si", 0.4983, 0.5045, 0.5691], ["Si", 0.6677, 0.8348, 0.5657], ["Si", 0.5014, 0.9988, 0.5716], ["Si", 0.6713, 0.3346, 0.5699], ["Si", 0.836, 0.6706, 0.5682], ["Si", 0.8307, 0.1648, 0.5663], ["C", 0.1643, 0.6654, 0.5565], ["C", 0.3367, 0.002, 0.5561], ["C", 0.1681, 0.1648, 0.5557], ["C", 0.3316, 0.4984, 0.5546], ["C", 0.4985, 0.8327, 0.5554], ["C", 0.5047, 0.3386, 0.5569], ["C", 0.6671, 0.6663, 0.5553], ["C", 0.834, 0.0012, 0.5531], ["C", 0.6647, 0.1669, 0.5558], ["C", 0.8343, 0.502, 0.556], ["C", 0.002, 0.8363, 0.5556], ["C", 0.9986, 0.3331, 0.555], ["Si", 0.1657, 0.666, 0.5166], ["Si", 0.3344, 0.0005, 0.5167], ["Si", 0.1668, 0.1655, 0.5162], ["Si", 0.3333, 0.4997, 0.5158], ["Si", 0.4994, 0.8337, 0.5163], ["Si", 0.5015, 0.3347, 0.5168], ["Si", 0.6664, 0.6659, 0.5161], ["Si", 0.8336, 0.0003, 0.5151], ["Si", 0.6654, 0.1663, 0.5165], ["Si", 0.8334, 0.5001, 0.5165], ["Si", 0.0005, 0.8342, 0.5163], ["Si", 0.9995, 0.3336, 0.5159], ["C", 0.1667, 0.5, 0.5031], ["C", 0.3333, 0.8333, 0.5031], ["C", 0.1667, 1.0, 0.5031], ["C", 0.3333, 0.3333, 0.5031], ["C", 0.5, 0.6667, 0.5031], ["C", 0.5, 0.1667, 0.5031], ["C", 0.6667, 0.5, 0.5031], ["C", 0.8333, 0.8333, 0.5031], ["C", 0.6667, 1.0, 0.5031], ["C", 0.8333, 0.3333, 0.5031], ["C", 0.0, 0.6667, 0.5031], ["C", 0.0, 0.1667, 0.5031], ["Si", 0.1667, 0.5, 0.4638], ["Si", 0.3333, 0.8333, 0.4638], ["Si", 0.1667, 1.0, 0.4638], ["Si", 0.3333, 0.3333, 0.4638], ["Si", 0.5, 0.6667, 0.4638], ["Si", 0.5, 0.1667, 0.4638], ["Si", 0.6667, 0.5, 0.4638], ["Si", 0.8333, 0.8333, 0.4638], ["Si", 0.6667, 1.0, 0.4638], ["Si", 0.8333, 0.3333, 0.4638], ["Si", 0.0, 0.6667, 0.4638], ["Si", 0.0, 0.1667, 0.4638], ["C", 0.1667, 0.6667, 0.4507], ["C", 0.3333, 0.0, 0.4507], ["C", 0.1667, 0.1667, 0.4507], ["C", 0.3333, 0.5, 0.4507], ["C", 0.5, 0.8333, 0.4507], ["C", 0.5, 0.3333, 0.4507], ["C", 0.6667, 0.6667, 0.4507], ["C", 0.8333, 0.0, 0.4507], ["C", 0.6667, 0.1667, 0.4507], ["C", 0.8333, 0.5, 0.4507], ["C", 0.0, 0.8333, 0.4507], ["C", 0.0, 0.3333, 0.4507], ["Si", 0.1667, 0.6667, 0.4116], ["Si", 0.3333, 0.0, 0.4116], ["Si", 0.1667, 0.1667, 0.4116], ["Si", 0.3333, 0.5, 0.4116], ["Si", 0.5, 0.8333, 0.4116], ["Si", 0.5, 0.3333, 0.4116], ["Si", 0.6667, 0.6667, 0.4116], ["Si", 0.8333, 0.0, 0.4116], ["Si", 0.6667, 0.1667, 0.4116], ["Si", 0.8333, 0.5, 0.4116], ["Si", 0.0, 0.8333, 0.4116], ["Si", 0.0, 0.3333, 0.4116], ["C", 1.0, 0.5, 0.3987], ["C", 0.1667, 0.8333, 0.3987], ["C", 0.0, 0.0, 0.3987], ["C", 0.1667, 0.3333, 0.3987], ["C", 0.3333, 0.6667, 0.3987], ["C", 0.3333, 0.1667, 0.3987], ["C", 0.5, 0.5, 0.3987], ["C", 0.6667, 0.8333, 0.3987], ["C", 0.5, 1.0, 0.3987], ["C", 0.6667, 0.3333, 0.3987], ["C", 0.8333, 0.6667, 0.3987], ["C", 0.8333, 0.1667, 0.3987], ["Si", 1.0, 0.5, 0.3594], ["Si", 0.1667, 0.8333, 0.3594], ["Si", 0.0, 0.0, 0.3594], ["Si", 0.1667, 0.3333, 0.3594], ["Si", 0.3333, 0.6667, 0.3594], ["Si", 0.3333, 0.1667, 0.3594], ["Si", 0.5, 0.5, 0.3594], ["Si", 0.6667, 0.8333, 0.3594], ["Si", 0.5, 1.0, 0.3594], ["Si", 0.6667, 0.3333, 0.3594], ["Si", 0.8333, 0.6667, 0.3594], ["Si", 0.8333, 0.1667, 0.3594], ["C", 0.1667, 0.6667, 0.3463], ["C", 0.3333, 0.0, 0.3463], ["C", 0.1667, 0.1667, 0.3463], ["C", 0.3333, 0.5, 0.3463], ["C", 0.5, 0.8333, 0.3463], ["C", 0.5, 0.3333, 0.3463], ["C", 0.6667, 0.6667, 0.3463], ["C", 0.8333, 0.0, 0.3463], ["C", 0.6667, 0.1667, 0.3463], ["C", 0.8333, 0.5, 0.3463], ["C", 0.0, 0.8333, 0.3463], ["C", 0.0, 0.3333, 0.3463], ["H", 0.1667, 0.6667, 0.3241], ["H", 0.3333, 0.0, 0.3241], ["H", 0.1667, 0.1667, 0.3241], ["H", 0.3333, 0.5, 0.3241], ["H", 0.5, 0.8333, 0.3241], ["H", 0.5, 0.3333, 0.3241], ["H", 0.6667, 0.6667, 0.3241], ["H", 0.8333, 0.0, 0.3241], ["H", 0.6667, 0.1667, 0.3241], ["H", 0.8333, 0.5, 0.3241], ["H", 0.0, 0.8333, 0.3241], ["H", 0.0, 0.3333, 0.3241], ["Si", 0.0027, 0.5007, 0.9999], ["Si", 0.1676, 0.8322, 0.0015], ["Si", 0.9983, 0.0014, 0.9998], ["Si", 0.1675, 0.3364, 0.0005], ["Si", 0.3334, 0.6669, 0.0023], ["Si", 0.3343, 0.1624, 0.9986], ["Si", 0.4926, 0.4935, 0.9979], ["Si", 0.673, 0.8355, 0.9982], ["Si", 0.5005, 0.0016, 0.0024], ["Si", 0.6649, 0.3313, 0.0008], ["Si", 0.8253, 0.6575, 0.9963], ["Si", 0.8283, 0.1655, 0.0011], ["C", 0.1656, 0.6665, 0.0144], ["C", 0.3334, 0.9995, 0.0141], ["C", 0.169, 0.1674, 0.0113], ["C", 0.3331, 0.4999, 0.0141], ["C", 0.5042, 0.8351, 0.0118], ["C", 0.4981, 0.3304, 0.0123], ["C", 0.6639, 0.6638, 0.0108], ["C", 0.8331, 0.001, 0.0134], ["C", 0.6647, 0.1662, 0.0147], ["C", 0.8339, 0.4991, 0.0117], ["C", 0.9956, 0.8295, 0.0108], ["C", 0.9977, 0.3314, 0.0129], ["Si", 0.1658, 0.6662, 0.0528], ["Si", 0.3337, 0.0006, 0.0528], ["Si", 0.1677, 0.1672, 0.0516], ["Si", 0.3336, 0.4997, 0.0525], ["Si", 0.5014, 0.8336, 0.0521], ["Si", 0.4991, 0.3325, 0.0517], ["Si", 0.6662, 0.666, 0.051], ["Si", 0.8331, 1.0, 0.0522], ["Si", 0.6661, 0.1666, 0.0531], ["Si", 0.8337, 0.5004, 0.0516], ["Si", 0.9979, 0.8316, 0.0513], ["Si", 0.9995, 0.3329, 0.0522], ["C", 0.1667, 0.5, 0.0651], ["C", 0.3333, 0.8333, 0.0651], ["C", 0.1667, 1.0, 0.0651], ["C", 0.3333, 0.3333, 0.0651], ["C", 0.5, 0.6667, 0.0651], ["C", 0.5, 0.1667, 0.0651], ["C", 0.6667, 0.5, 0.0651], ["C", 0.8333, 0.8333, 0.0651], ["C", 0.6667, 1.0, 0.0651], ["C", 0.8333, 0.3333, 0.0651], ["C", 0.0, 0.6667, 0.0651], ["C", 0.0, 0.1667, 0.0651], ["Si", 0.1667, 0.5, 0.1044], ["Si", 0.3333, 0.8333, 0.1044], ["Si", 0.1667, 1.0, 0.1044], ["Si", 0.3333, 0.3333, 0.1044], ["Si", 0.5, 0.6667, 0.1044], ["Si", 0.5, 0.1667, 0.1044], ["Si", 0.6667, 0.5, 0.1044], ["Si", 0.8333, 0.8333, 0.1044], ["Si", 0.6667, 1.0, 0.1044], ["Si", 0.8333, 0.3333, 0.1044], ["Si", 0.0, 0.6667, 0.1044], ["Si", 0.0, 0.1667, 0.1044], ["C", 0.1667, 0.6667, 0.1175], ["C", 0.3333, 0.0, 0.1175], ["C", 0.1667, 0.1667, 0.1175], ["C", 0.3333, 0.5, 0.1175], ["C", 0.5, 0.8333, 0.1175], ["C", 0.5, 0.3333, 0.1175], ["C", 0.6667, 0.6667, 0.1175], ["C", 0.8333, 0.0, 0.1175], ["C", 0.6667, 0.1667, 0.1175], ["C", 0.8333, 0.5, 0.1175], ["C", 0.0, 0.8333, 0.1175], ["C", 0.0, 0.3333, 0.1175], ["Si", 0.1667, 0.6667, 0.1566], ["Si", 0.3333, 0.0, 0.1566], ["Si", 0.1667, 0.1667, 0.1566], ["Si", 0.3333, 0.5, 0.1566], ["Si", 0.5, 0.8333, 0.1566], ["Si", 0.5, 0.3333, 0.1566], ["Si", 0.6667, 0.6667, 0.1566], ["Si", 0.8333, 0.0, 0.1566], ["Si", 0.6667, 0.1667, 0.1566], ["Si", 0.8333, 0.5, 0.1566], ["Si", 0.0, 0.8333, 0.1566], ["Si", 0.0, 0.3333, 0.1566], ["C", 1.0, 0.5, 0.1696], ["C", 0.1667, 0.8333, 0.1696], ["C", 0.0, 0.0, 0.1696], ["C", 0.1667, 0.3333, 0.1696], ["C", 0.3333, 0.6667, 0.1696], ["C", 0.3333, 0.1667, 0.1696], ["C", 0.5, 0.5, 0.1696], ["C", 0.6667, 0.8333, 0.1696], ["C", 0.5, 1.0, 0.1696], ["C", 0.6667, 0.3333, 0.1696], ["C", 0.8333, 0.6667, 0.1696], ["C", 0.8333, 0.1667, 0.1696], ["Si", 1.0, 0.5, 0.2088], ["Si", 0.1667, 0.8333, 0.2088], ["Si", 0.0, 0.0, 0.2088], ["Si", 0.1667, 0.3333, 0.2088], ["Si", 0.3333, 0.6667, 0.2088], ["Si", 0.3333, 0.1667, 0.2088], ["Si", 0.5, 0.5, 0.2088], ["Si", 0.6667, 0.8333, 0.2088], ["Si", 0.5, 1.0, 0.2088], ["Si", 0.6667, 0.3333, 0.2088], ["Si", 0.8333, 0.6667, 0.2088], ["Si", 0.8333, 0.1667, 0.2088], ["C", 0.1667, 0.6667, 0.2219], ["C", 0.3333, 0.0, 0.2219], ["C", 0.1667, 0.1667, 0.2219], ["C", 0.3333, 0.5, 0.2219], ["C", 0.5, 0.8333, 0.2219], ["C", 0.5, 0.3333, 0.2219], ["C", 0.6667, 0.6667, 0.2219], ["C", 0.8333, 0.0, 0.2219], ["C", 0.6667, 0.1667, 0.2219], ["C", 0.8333, 0.5, 0.2219], ["C", 0.0, 0.8333, 0.2219], ["C", 0.0, 0.3333, 0.2219], ["H", 0.1667, 0.6667, 0.2441], ["H", 0.3333, 0.0, 0.2441], ["H", 0.1667, 0.1667, 0.2441], ["H", 0.3333, 0.5, 0.2441], ["H", 0.5, 0.8333, 0.2441], ["H", 0.5, 0.3333, 0.2441], ["H", 0.6667, 0.6667, 0.2441], ["H", 0.8333, 0.0, 0.2441], ["H", 0.6667, 0.1667, 0.2441], ["H", 0.8333, 0.5, 0.2441], ["H", 0.0, 0.8333, 0.2441], ["H", 0.0, 0.3333, 0.2441], ["Si", 0.6807, 0.0461, 0.8285], ["O", 0.4527, 0.5108, 0.7804], ["O", 0.0729, 0.349, 0.6874], ["Si", 0.1068, 0.4127, 0.8701], ["O", 0.6375, 0.8173, 0.6886], ["O", 0.5395, 0.0226, 0.6936], ["O", 0.6856, 0.0044, 0.7404], ["O", 0.5053, 0.9939, 0.6048], ["O", 0.8717, 0.9639, 0.7726], ["Si", 0.6789, 0.3819, 0.7283], ["O", 0.5029, 0.0241, 0.9661], ["O", 0.3587, 0.6619, 0.7054], ["Si", 0.5577, 0.4398, 0.7828], ["Si", 0.9813, 0.6141, 0.7483], ["Si", 0.4659, 0.3791, 0.6838], ["Si", 0.724, 0.9683, 0.7711], ["O", 0.9104, 0.5584, 0.8353], ["O", 0.6938, 0.3376, 0.6042], ["O", 0.1135, 0.6208, 0.7302], ["Dy", 0.0043, 0.6932, 0.8696], ["Si", 0.2469, 0.5912, 0.7317], ["O", 0.6621, 0.3105, 0.967], ["Si", 0.9226, 0.2527, 0.6701], ["O", 0.9832, 0.0397, 0.8755], ["O", 0.2071, 0.135, 0.7886], ["O", 0.2493, 0.8229, 0.8599], ["O", 0.9595, 0.5336, 0.7782], ["O", 0.7061, 0.565, 0.7948], ["O", 0.1744, 0.8429, 0.602], ["O", 0.4666, 0.4659, 0.9654], ["O", 0.816, 0.1405, 0.6927], ["O", 0.7315, 0.2056, 0.8423], ["O", 0.9754, 0.4734, 0.6038], ["Si", 0.1812, 0.516, 0.9547], ["O", 0.9871, 0.0108, 0.9665], ["O", 0.1551, 0.3204, 0.5999], ["O", 0.265, 0.4188, 0.8769], ["O", 0.987, 0.2803, 0.8894], ["O", 0.6895, 0.8535, 0.5992], ["Si", 0.6718, 0.7999, 0.6568], ["O", 0.339, 0.6628, 0.7599], ["O", 0.7682, 0.7701, 0.8736], ["O", 0.8354, 0.5304, 0.7293], ["O", 0.1974, 0.8469, 0.9681], ["O", 0.1143, 0.5635, 0.8794], ["O", 0.7701, 0.9678, 0.8396], ["O", 0.4687, 0.3112, 0.6533], ["Si", 0.9988, 0.1435, 0.9017], ["O", 0.5071, 0.9386, 0.832], ["Si", 0.3843, 0.377, 0.8648], ["Dy", 0.6317, 0.2672, 0.8821], ["O", 0.9921, 0.2119, 0.6437], ["Si", 0.3284, 0.9814, 0.9515], ["O", 0.2701, 0.7723, 0.6486], ["O", 0.6254, 0.5932, 0.9146], ["O", 0.7542, 0.9668, 0.6447], ["O", 0.2813, 0.459, 0.6423], ["O", 0.9592, 0.8531, 0.8376], ["Si", 0.4883, 0.6609, 0.7656], ["O", 0.8634, 0.5852, 0.9071], ["O", 0.3635, 0.1888, 0.6021], ["O", 0.7026, 0.8566, 0.9642], ["Si", 0.1583, 0.2984, 0.7095], ["Si", 0.8349, 0.4065, 0.6251], ["O", 0.1712, 0.365, 0.9666], ["O", 0.0685, 0.3842, 0.8378], ["Si", 0.6775, 0.0968, 0.7136], ["O", 0.3112, 0.2669, 0.8395], ["O", 0.068, 0.1406, 0.7221], ["Si", 0.876, 0.6939, 0.6347], ["Si", 0.4007, 0.5858, 0.6223], ["Dy", 0.3224, 0.7434, 0.8976], ["Si", 0.6663, 0.1757, 0.9523], ["O", 0.7946, 0.1592, 0.9673], ["O", 0.4867, 0.5242, 0.6033], ["O", 0.0323, 0.5085, 0.9659], ["O", 0.8015, 0.625, 0.9625], ["O", 0.304, 0.3048, 0.6963], ["O", 0.3281, 0.9265, 0.9216], ["O", 0.4891, 0.297, 0.8023], ["Si", 0.5151, 0.6704, 0.7042], ["O", 0.9682, 0.003, 0.6024], ["O", 0.0344, 0.813, 0.6459], ["O", 0.2034, 0.4223, 0.7334], ["O", 0.0131, 0.7764, 0.7574], ["O", 0.7052, 0.2457, 0.729], ["O", 0.5876, 0.3646, 0.7005], ["Si", 0.6057, 0.6614, 0.8842], ["O", 0.7286, 0.0843, 0.7953], ["O", 0.4625, 0.0777, 0.871], ["O", 0.3222, 0.0333, 0.8227], ["O", 0.3189, 0.6584, 0.9688], ["Dy", 0.0697, 0.0143, 0.7553], ["O", 0.8579, 0.0515, 0.9223], ["Si", 0.7905, 0.6465, 0.9283], ["O", 0.6564, 0.1821, 0.9202], ["Dy", 0.9034, 0.3783, 0.8139], ["O", 0.8457, 0.6859, 0.6019], ["O", 0.3322, 0.1297, 0.9639], ["O", 0.3294, 0.6508, 0.6014], ["Dy", 0.9174, 0.7073, 0.8017], ["O", 0.8231, 0.1441, 0.6003], ["O", 0.4399, 0.3165, 0.8904], ["Si", 0.8709, 0.9144, 0.8551], ["Si", 0.1563, 0.2966, 0.6325], ["O", 0.8748, 0.8223, 0.9271], ["O", 0.3192, 0.0225, 0.6448], ["O", 0.5955, 0.8091, 0.7815], ["Si", 0.8207, 0.0022, 0.6129], ["O", 0.5116, 0.736, 0.8903], ["O", 0.145, 0.1923, 0.9181], ["O", 0.8414, 0.5358, 0.6435], ["O", 0.7648, 0.7262, 0.6512], ["Dy", 0.3433, 0.3807, 0.9268], ["Si", 0.3452, 0.18, 0.6351], ["Si", 0.3252, 0.1804, 0.8125], ["O", 0.8303, 0.3067, 0.6512], ["Dy", 0.4888, 0.9447, 0.6507], ["O", 0.1979, 0.1777, 0.6417], ["Si", 0.8515, 0.9373, 0.9449], ["Si", 0.3822, 0.9679, 0.8461], ["O", 0.5113, 0.7226, 0.6421], ["Si", 0.1936, 0.8518, 0.6353], ["O", 0.5782, 0.3808, 0.7532], ["O", 0.2366, 0.5306, 0.9238], ["O", 0.5177, 0.5505, 0.6839], ["O", 0.5632, 0.6626, 0.7355], ["O", 0.5316, 0.5356, 0.86]]}, "definitions": "The barrier for holes is the channel's valence edge less the insulator's, and that for electrons is the insulator's conduction edge less the channel's. By our own rule, the glass's valence edge passes over one filled level for every 20 anions, which in oxides usually puts it 0.2 to 0.7 eV under the highest, and with nitrogen can put it further. Its conduction edge passes over up to as many empty levels that are spread over fewer than ten atoms.", "run_times": ["r²SCAN and HSE06 on the channel's crystal in our DFT code (8 atoms): 8 s on 16 vCPUs (Intel Xeon).", "melt, quench and vibrations of the glass with PET-MAD, 6 runs (116 atoms): 1,888 to 2,020 s each on 4 vCPUs (AMD EPYC).", "r²SCAN relaxation of the glass in our DFT code, 6 runs (116 atoms): 242 to 491 s each on 16 vCPUs (AMD EPYC, Intel Xeon).", "levels of the glass in our DFT code, once with HSE06 and twice with dielectric-dependent PBE0, 6 runs (116 atoms): 271 to 498 s each on 16 vCPUs (AMD EPYC, Intel Xeon).", "melt and quench of the insulator on the channel with PET-MAD, 10 runs (296 atoms): 737 to 2,373 s each on 16 vCPUs (AMD EPYC, Intel Xeon).", "r²SCAN relaxation of the stack in our DFT code, 10 runs (392 atoms): 191 to 726 s each on 16 vCPUs (AMD EPYC, Intel Xeon)."]}